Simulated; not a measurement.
{"formula": "AgUSe3", "space_group": "R-3", "property": "effective masses", "method": {"name": "r²SCAN+rVV10 without spin–orbit coupling or phonons, as the bare bands' conductivity masses, averaged over each edge's carriers at 300 K", "program": "The DFT code and BoltzTraP2 26.3.1"}, "notes": ["A carrier's mass is the harmonic mean over directions.", "The distance to the next band is the least at one k-point, among the states within 0.1 eV of the edge.", "The moments are held in their order, which a real crystal may have lost at 300 K. Another order, even of nearly the same energy, can halve or double a heavy mass.", "In reality an actinide's 5f bands are much changed by spin–orbit coupling and by correlation, which are left out, so the figures for any edge that is made of them are only a rough guide.", "Coordinates of k are in the reciprocal axes of the conventional cell.", "The remaining notes are on the crystal's structure and ground state.", "A partly filled 5f shell has several states in r²SCAN, and a calculation can end in one that is up to 0.1 eV per atom above the lowest, with another gap and another ranking of the magnetic orders.", "The ground state's moments on uranium are the spins alone, without the orbital moments that spin–orbit coupling brings. The real moments on uranium, and their order, may be quite different, or they may vanish.", "r²SCAN puts the filled 5f levels of uranium too high and the empty ones too low, so the real gap may be much wider than r²SCAN's.", "With spin–orbit coupling a gap in r²SCAN+rVV10 is usually too narrow, so it needn't be nearer the real one than the gap without.", "r²SCAN+rVV10 can choose the wrong magnetic order, or give one to a crystal that really has none."], "caution": "Some of these results are doubtful; see the notes after them.", "values": {"electron_mass_mₑ": 8.4, "electron_masses_by_direction_mₑ": {"in the ab plane": 10, "along c": 6.2}, "electron_density_of_states_mass_mₑ": 8.4, "effective_density_of_conduction_states_at_300_K_per_cm3": 6.1e+20, "conduction_bottom_at": "zone-boundary point k = (0, 0, 1.5)", "distance_to_the_next_conduction_band_of_its_spin_eV": 0.02, "hole_mass_mₑ": 1.7, "hole_masses_by_direction_mₑ": {"in the ab plane": 2.0, "along c": 1.3}, "hole_density_of_states_mass_mₑ": 6.1, "effective_density_of_valence_states_at_300_K_per_cm3": 3.8e+20, "valence_top_at": "near k = (0.25, 0.17, 0.5)", "distance_to_the_next_valence_band_of_its_spin_eV": 0.06}, "structure": {"cell": {"a": 7.032, "c": 18.502}, "sites": [["Ag", "6c", 0, 0, 0.1505], ["U", "6c", 0, 0, 0.3367], ["Se", "18f", 0.0085, 0.3549, 0.9172]], "relaxed_in": "r²SCAN+rVV10", "starting_structure": "a calculated one from the Alexandria database"}, "ground_state": {"method": "r²SCAN+rVV10", "program": "dft", "energy_above_hull_meV_per_atom": 59, "magnetic_order": "antiferromagnetic", "kind_of_order_is_decided_in_this_method": false}, "notes_on_the_results": {"notes": ["The remaining notes are on the crystal's structure and ground state.", "The magnetic order is undecided, since the states that were compared may fill their orbitals differently.", "An earlier run with moments ended about 44 meV per atom below the ground state that is given, in a state of the electrons that the final runs didn't find again. So the crystal's energy is probably too high by about that, and the differences between its magnetic orders are in doubt."], "on_the_method": {"known_error": "We have no test on magnets or on bands as narrow as its electrons', whose masses depend strongly on the functional, and whose real carriers often hop as small polarons."}}, "run_times": {"this_property": ["r²SCAN+rVV10 single point with band energies, 6 runs (10 atoms, 162 k-points, spin-polarised): from 11 s (bands at 1 k-point) to 1.9 min (bands at 320 k-points) on 16 vCPUs, summing to 6.3 min.", "BoltzTraP2, band interpolation and Boltzmann transport (10 atoms, 18 bands, 560 irreducible k-points): 14 s on 4 vCPUs (AMD EPYC).", "Together these used 1.7 vCPU-hours."]}}